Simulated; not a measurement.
{"formula": "Mn3InI8", "space_group": "R-3m", "property": "magnetic ground state among collinear orders", "method": {"name": "r²SCAN+U+rVV10 (U = 1.7 eV on Mn)", "program": "dft", "known_error": "On oxides and halides with a U in our tests, it told rightly whether a magnet has a net moment or is an antiferromagnet in 158 of 184, missed measured ordered moments by 0.3 μB on average, and gave an order to 10 of 11 that really have none. Its competing phases and elements may have used any of our builds. Put on one zero, their energies agreed within 0.13 meV per atom in nine of ten, but about one magnetic run in fifty ended in another state."}, "notes": ["The moments are spins alone, and a site's is that within a sphere whose radius is about 0.4 of its atom's shortest bond.", "A label such as I1 counts that element's sites, in the structure's order.", "The values with spin–orbit coupling rest on a further run, with no atom moved and the spins started along c. All the others leave it out.", "Moments that are too large can reverse the polarisation's sign, as they do in iron."], "caution": "Some of these results are doubtful; see the notes after them.", "values": {"magnetic_order": "ferromagnetic", "kind_of_order_is_decided_in_this_method": false, "net_moment_μB_per_formula_unit": 14.63, "magnetisation_T": 0.4, "site_moments_μB": {"Mn": 4.63, "In": -0.11, "I1": 0.05}, "spin_polarisation_at_fermi_level_percent": -28, "with_spin_orbit": {"sizes_of_spin_moments_μB": {"Mn": 4.63}, "net_spin_moment_μB_per_formula_unit": 14.76}, "without_it_on_the_same_k_points": {"sizes_of_spin_moments_μB": {"Mn": 4.63}, "net_spin_moment_μB_per_formula_unit": 14.77}, "list_of_orders": [{"order": "parallel spins", "energy_meV_per_magnetic_atom": 0}, {"order": "spins opposed in 2/3 of the Mn–Mn pairs at 4.21 Å, 1/3 at 7.28 Å and 1/3 at 7.30 Å", "energy_meV_per_magnetic_atom": 1.0}, {"order": "spins opposed in none of the Mn–Mn pairs at 4.21 Å, all at 7.28 Å and none at 7.30 Å", "energy_meV_per_magnetic_atom": 2.1}, {"order": "spins opposed in 2/3 of the Mn–Mn pairs at 4.21 Å, 1/3 at 7.28 Å and 2/3 at 7.30 Å", "energy_meV_per_magnetic_atom": 3.0}]}, "structure": {"cell": {"a": 8.425, "c": 20.573}, "sites": [["Mn", "9d", 0.5, 0, 0.5], ["In", "3b", 0, 0, 0.5], ["I", "6c", 0, 0, 0.2474], ["I", "18h", 0.1589, 0.8411, 0.0841]], "relaxed_in": "r²SCAN+U+rVV10 (U = 1.7 eV on Mn)", "starting_structure": "a calculated one from the Alexandria database"}, "ground_state": {"method": "r²SCAN+U+rVV10", "program": "dft", "energy_above_hull_meV_per_atom": 34}, "notes_on_the_results": {"notes": ["By their coarse meshes of k-points, the list's energies can be several meV off.", "The polarisation is averaged over about 0.1 eV, and is negative since it favours the minority spin.", "The crystal's relaxation began in space group C2/m with 12 atoms in the primitive cell, and ended within 0.03 Å of the higher symmetry of space group R-3m.", "The magnetic order is undecided, since the lowest states are too close to rank with confidence. One of them has opposed spins and no net moment, and the values are for another.", "This is the lowest state found from ten collinear starts. The list's distances and energies, per Mn, are from rougher runs with fewer k-points, on the structure relaxed from parallel spins. With the two compared states relaxed and with the full k-points, the best other state lies 2.2 meV per Mn higher. The list leaves out further states, from +3.2 up.", "The electrons with a U may settle in several states, and this is the lowest that a search found in this cell.", "The ground state's Fermi level lies about 1.2 eV above a gap of about 0.5 eV, with 1 electron between them for every 12 atoms, and about 0.4 eV below a gap of about 1.0 eV, with 1 hole between them for every 12 atoms. It isn't a half-metal: the minority spin has a gap of 1.24 eV, but the Fermi level lies 0.16 eV below it.", "The crystal comes out as a metal with its U, which suits insulators: a U favours moments, and an order of charges or orbitals that would open a gap can be missed."]}}